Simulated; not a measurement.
{"formula": "CuGaTeSe", "space_group": "R3m", "property": "relaxed structure and formation energy", "method": {"name": "r²SCAN+rVV10", "program": "dft", "known_error": "On compounds with a large volume per atom in our tests, it missed measured formation enthalpies by 0.06 eV per atom and volumes by 1.7% on average. Its competing phases and elements may have used any of our builds. Put on one zero, their energies agreed within 0.13 meV per atom in nine of ten, but about one magnetic run in fifty ended in another state."}, "notes": ["A learned potential took the relaxation's first steps, and DFT finished it. No distortion of lower symmetry was looked for, except any that an order of spins or orbitals brings, so the crystal may be unstable against one.", "The values with spin–orbit coupling rest on a further run, with no atom moved. All the others leave it out.", "The hull is built from a list of measured and predicted phases of these elements, in the same method. Most of those were relaxed by a learned potential and then loosely by DFT, which in a few left the potential's cell as it was.", "In our tests the cohesive energies of 22 transition metals missed by 0.4 eV per atom on average, and a compound carries its elements' errors in proportion.", "The states at the Fermi level are averaged over about 0.1 eV.", "The formation energy is relative to fcc Cu, α-Ga, trigonal Te and trigonal Se.", "r²SCAN+rVV10 puts Cu's and Ag's filled d levels too high, so such a compound's gap is typically 0.6 to 1.1 eV too narrow, and can close."], "values": {"formation_energy_eV_per_atom": -0.326, "energy_above_hull_meV_per_atom": 114, "cohesive_energy_eV_per_atom": 3.42, "band_gap_eV": 0.0, "states_at_fermi_level_per_eV_per_atom": 0.24, "unenhanced_sommerfeld_coefficient_mJ_per_K2_per_mol_of_atoms": 0.57, "density_g_per_cm3": 5.73, "volume_Å3_per_atom": 24.63, "magnetic_order": "none", "formation_energy_with_spin_orbit_eV_per_atom": -0.323, "band_gap_with_spin_orbit_eV": 0.0, "states_at_fermi_level_with_spin_orbit_per_eV_per_atom": 0.18, "dimensions_of_bonding": 3, "is_polar": true, "nearest_neighbours_Å": {"Cu–Se": 2.42, "Cu–Te": 2.49, "Ga–Te": 2.56}, "neighbours": {"Cu": "1 Se at 2.42 Å and 3 Te at 2.49 Å [CuSeTe₃ tetrahedron]", "Ga": "1 Te at 2.56 Å and 3 Se at 2.57 Å [GaTeSe₃ tetrahedron]", "Te": "3 Cu at 2.49 Å and 1 Ga at 2.56 Å", "Se": "1 Cu at 2.42 Å and 3 Ga at 2.57 Å"}, "lowest_mixture_of_other_formulas": [{"formula": "CuGaSe2", "space_group": "I-42d", "share_of_atoms": 0.5, "formation_energy_eV_per_atom": -0.561, "structure_is_from": "the Materials Project"}, {"formula": "CuGaTe2", "space_group": "I-42d", "share_of_atoms": 0.5, "formation_energy_eV_per_atom": -0.32, "structure_is_from": "the Materials Project"}], "energy_above_that_mixture_meV_per_atom": 114}, "measured": ["Measured on CuGaSeTe (I-42d): band gap 1.4 eV (film, optical transmittance and reflectance)."], "structure": {"cell": {"a": 4.142, "c": 19.893}, "sites": [["Cu", "3a", 0, 0, 0], ["Ga", "3a", 0, 0, 0.4973], ["Te", "3a", 0, 0, 0.3687], ["Se", "3a", 0, 0, 0.8782]], "relaxed_in": "r²SCAN+rVV10", "before_relaxation": {"source": "a calculated one from the Alexandria database", "space_group": "R3m", "cell": {"a": 4.209, "c": 20.286}, "sites": [["Cu", "3a", 0, 0, 0], ["Ga", "3a", 0, 0, 0.497], ["Te", "3a", 0, 0, 0.3678], ["Se", "3a", 0, 0, 0.8784]]}}, "notes_on_the_results": {"notes": ["Through its 3 Te and 1 Se, Cu shares corners with 6 Cu (Cu–Te–Cu 112°) and 6 Ga. Through its 1 Te and 3 Se, Ga shares corners with 6 Cu and 6 Ga (Ga–Se–Ga 107°).", "Another structure of this formula, one from the Materials Project in space group I2_12_12_1, lies 91 meV per atom below the crystal. That structure has a formation energy of −0.417 eV per atom and 24.2 Å³ per atom, and is listed with 8 atoms in its primitive cell. On its own mesh of k-points, that structure's gap is 0.6 eV in r²SCAN+rVV10 (a full calculation, which looks between those k-points, may find it up to 1 eV narrower, or closed).", "No lower state came from starting with parallel spins.", "It has no gap, as the valence and conduction bands overlap, by at least 0.49 eV.", "With spin–orbit coupling it has no gap, as the valence and conduction bands overlap by at least 0.32 eV. Without it there is none, as they overlap by at least 0.49 eV. The two overlaps come from different k-points, so a change in them needn't all be the coupling's."]}, "run_times": {"relaxation_and_ground_state": ["The learned potential PET-MAD, first guess at the structure, which DFT may not use (4 atoms): 12 s on 4 vCPUs (Intel Xeon).", "r²SCAN+rVV10 single point, 4 runs (4 atoms): from 8 s (392 k-points, light settings) to 16 s (392 k-points, spin-polarised, light settings) on 4 vCPUs (AMD EPYC), summing to 50 s.", "r²SCAN+rVV10 relaxation (4 atoms, 392 k-points, 6 steps): 23 s on 4 vCPUs (AMD EPYC).", "r²SCAN+rVV10 relaxation (4 atoms, 2,048 k-points, 5 steps): 31 s on 16 vCPUs (AMD EPYC).", "r²SCAN+rVV10 single point with band energies, 3 runs (4 atoms, 500 k-points): from 14 s (bands at 30 k-points) to 29 s (bands at 213 k-points) on 4 vCPUs (AMD EPYC), summing to 59 s.", "r²SCAN+rVV10 single point with band energies (4 atoms, 500 k-points, bands at 836 k-points): 15 s on 16 vCPUs (AMD EPYC).", "r²SCAN+rVV10 single point with density of states (4 atoms, 1,372 k-points): 42 s on 4 vCPUs (AMD EPYC).", "r²SCAN+rVV10+SOC single point with density of states (4 atoms, 1,372 k-points): 31 s on 16 vCPUs (AMD EPYC).", "r²SCAN+rVV10+SOC single point with band energies (4 atoms, 1,372 k-points, bands at 10 k-points): 18 s on 16 vCPUs (AMD EPYC).", "Together these used 38 vCPU-minutes."]}}